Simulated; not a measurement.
{"formula": "NiTiO3", "space_group": "R-3", "property": "the gap in a hybrid made for molecules, with unscreened exchange at long range", "method": {"name": "a long-range corrected hybrid, starting from the crystal as relaxed in r²SCAN+U (U = 2.4 eV on Ni and 1.4 eV on Ti)", "program": "dft", "settings": {"hybrid": "CAM-B3LYP"}, "run_in": "CAM-B3LYP", "as_run": ["The DFT code calculated the crystal as relaxed in r²SCAN+U, with no atom moved and in its magnetic order, in CAM-B3LYP, which has 19% exact exchange at short range and 65% at long range, with parameters fitted to molecules."], "in_general": "CAM-B3LYP (Yanai et al., 2004) and LC-ωPBE (Vydrov and Scuseria, 2006) lack a crystal's screening. Spin–orbit coupling and zero-point motion are left out. Allowing for those, in our tests CAM-B3LYP's gaps were 1 to 3 eV too wide in semiconductors and main-group oxides, and LC-ωPBE's 4 to 5, reaching 5 and 7 with partly filled d shells. CAM-B3LYP was within about 1 eV in alkali halides and alkaline-earth fluorides. The DFT code gives the levels and the moments. Our own scripts find the band edges, taking levels between the k-mesh's points from a like hybrid of shorter range."}, "notes": ["The DFT code calculated the crystal as relaxed in r²SCAN+U, with no atom moved and in its magnetic order, in CAM-B3LYP, which has 19% exact exchange at short range and 65% at long range, with parameters fitted to molecules."], "structure": {"cell": {"a": 5.042, "c": 13.797}, "sites": [["Ni", "6c", 0, 0, 0.1496], ["Ti", "6c", 0, 0, 0.356], ["O", "18f", 0.0157, 0.7015, 0.2533]], "relaxed_in": "r²SCAN+U (U = 2.4 eV on Ni and 1.4 eV on Ti)", "starting_structure": "a measured one from the Crystallography Open Database"}, "values": {"band_gap_by_CAM-B3LYP_in_eV": 7.42}, "notes_on_the_results": {"notes": ["Band gap (CAM-B3LYP): 7.42 eV, direct. That is in the zone of the magnetic cell, which is twice as large as the crystal's primitive cell and folds its bands. r²SCAN+U's own gap is 3.27 eV, and direct.", "Moments in CAM-B3LYP: Ni 1.71 (1.69 before) μB, with a net moment of 0.00 μB per formula unit."]}, "run_times": {"this_calculation": ["CAM-B3LYP single point (20 atoms, 32 k-points, spin-polarised): 2.8 min on 16 vCPUs (Intel Xeon).", "The DFT code, double-range-separated hybrid single point with band energies (20 atoms, 32 k-points, bands at 3 k-points, spin-polarised): 4.9 min on 16 vCPUs (Intel Xeon).", "Together these used 2.1 vCPU-hours."]}}